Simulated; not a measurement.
{"formula": "V3Ni", "space_group": "Pm-3n", "property": "vacancy", "of": {"defect": "Ni vacancy", "charge": 0}, "method": {"name": "r²SCAN supercell, relaxed in a fixed cell", "program": "dft", "known_error": "In 25 pure metals the vacancy's energy was 0.3 eV from the measured one on average and up to 1.1 eV off; no alloy or metallic compound was checked, and of magnetic compounds only two oxides, whose O vacancies were 0.3 and 0.9 eV too high."}, "notes": ["It is in an antiferromagnetic supercell of 64 atoms that repeats every 9.3 Å.", "In the compound the chemical potential of Ni is at most its element's, and wherever it is lower, the vacancy costs less by as much."], "caution": "The crystal's structure or ground state is in some doubt; see the notes after the results.", "structure": {"cell": {"a": 4.641}, "sites": [["V", "6c", 0.25, 0, 0.5], ["Ni", "2a", 0, 0, 0]], "relaxed_in": "r²SCAN", "starting_structure": "a calculated one from the Materials Project"}, "values": {"formation_energy_with_its_atom_put_in_its_element_eV": 3.55, "the_same_with_no_atom_moved_eV": 3.57, "element_as": "ferromagnetic fcc Ni (space group Fm-3m)", "change_of_net_moment_muB": 0.0}, "ground_state": {"method": "r²SCAN", "program": "dft", "energy_above_hull_meV_per_atom": 0, "magnetic_order": "antiferromagnetic"}, "notes_on_the_results": {"notes": ["Relaxing moves the nearest atoms: 12 V by under 0.01 Å on average.", "A learned potential (PET-OMat) gave DFT its first guess, and found no other low minimum by pushing the atoms around this vacancy.", "The remaining notes are on the crystal's structure and ground state.", "DFT often gives a metal weak moments that the real one lacks, so this one's may not be real."]}, "run_times": {"this_property": ["The learned potential PET-OMat, relaxations of a supercell with a vacancy (63 atoms, 1 defect position): 50 s on 16 vCPUs (AMD EPYC).", "r²SCAN relaxation in a fixed cell, 2 runs (3×3×3 k-mesh, spin-polarised, 4 steps): 22 min (63 atoms) and 33 min (64 atoms) on 16 vCPUs (AMD EPYC).", "r²SCAN single point, 2 runs (spin-polarised): 65 s (8 atoms, 2,048 k-points) and 14 min (63 atoms, 3×3×3 k-mesh) on 16 vCPUs (AMD EPYC).", "r²SCAN single point (8 atoms, 216 k-points, spin-polarised): 43 s on 4 vCPUs (AMD EPYC).", "r²SCAN single point (63 atoms, 256 k-points, spin-polarised): 1.7 h on 32 vCPUs (AMD EPYC).", "Together these used 73 vCPU-hours.", "Its runs, timed or not, include those on the perfect crystal, but not any shared ones behind its element's energy."]}}